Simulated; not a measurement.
{"formula": "K2Ca(TeO3)2", "space_group": "R-3m", "property": "orbital make-up of the electronic states", "method": {"name": "r²SCAN, with Löwdin's projections of the states", "program": "our DFT code", "known_error": "In our tests on 61 crystals, our DFT code and VASP agreed within 0.05 eV on a centre and 1 point on a share nine times in ten, but another choice of orbitals often changes a share by 10 to 60% of itself, and typically moves a centre by 0.1 eV, or by 0.3 for an early metal's d and 0.7 for a metal's p."}, "notes": ["Our DFT code projects the states on free atoms' orbitals, made orthogonal by Löwdin's method, and our own script averages over energy, so counts and shares are approximate.", "A shell's centre is the mean energy of the middle 80% of its filled states, over all its element's atoms, and its marks are the means around their 10% and 90% points. Its count includes its share of the bonds, so a formally empty shell has one too.", "What a shell has below the lowest energy that is counted, as in the 2s bands of N, O and F, is left out, so its count can be short.", "Energies are from the valence-band top, and states are counted down to −12 eV, or −17 for K 3p and Te 5s. A shell may have gaps between its marks, so its centre is a mean and needn't be a level. Weight in a distant band can pull a mark far out, and the centre too.", "The shares of the highest filled and the lowest empty state are means over any states that are degenerate with them. Those within 0.3 eV can differ, since a flatter band nearby can outweigh that state.", "The rest of the states lies in shells that aren't named, such as most elements' outer s, or in no orbital, as between the atoms. Most metals' empty p shells aren't projected on, so their neighbours' counts and shares take in part of that weight.", "The empty d shell of Ca is projected on for the shares, and not for the counts.", "The d shell of Ca is wide enough to take in part of the neighbours' states, so its weight in the filled states can be too high.", "These states are calculated without spin–orbit coupling, which would split Te 5p.", "The remaining notes are on the crystal's structure and ground state.", "The gap in r²SCAN is typically 20 to 30% too narrow, by our tests."], "values": {"filled_shells": {"K 3p": {"electrons_per_atom": 6.0, "centre_eV": -11.92, "lower_mark_eV": -12.1, "upper_mark_eV": -11.8}, "Te 5s": {"electrons_per_atom": 1.2, "centre_eV": -7.82, "lower_mark_eV": -8.9, "upper_mark_eV": -0.5}, "Te 5p": {"electrons_per_atom": 2.0, "centre_eV": -3.76, "lower_mark_eV": -4.9, "upper_mark_eV": -1.3}, "O 2p": {"electrons_per_atom": 5.1, "centre_eV": -1.9, "lower_mark_eV": -4.5, "upper_mark_eV": -0.5}}, "shares_within_0.3_eV_of_the_valence_band_top_percent": {"O 2p": 75, "Te 5p": 10, "Te 5s": 10, "the rest": 5}, "shares_within_0.3_eV_of_the_conduction_band_bottom_percent": {"Te 5p": 47, "O 2p": 31, "Ca 3d": 1, "the rest": 21}, "shares_of_the_highest_filled_state_percent": {"O 2p": 76, "Te 5s": 10, "Te 5p": 10, "the rest": 4}, "shares_of_the_lowest_empty_state_percent": {"Te 5p": 44, "O 2p": 32, "the rest": 24}}, "structure": {"cell": {"a": 6.043, "c": 19.194}, "sites": [["K", "6c", 0, 0, 0.1874], ["Ca", "3a", 0, 0, 0], ["Te", "6c", 0, 0, 0.3718], ["O", "18h", 0.1609, 0.8391, 0.587]], "relaxed_in": "r²SCAN", "starting_structure": "a calculated one, made by putting other elements into a structure from the Materials Project or the Crystallography Open Database and relaxing it with the learned potential PET-OMat"}, "ground_state": {"method": "r²SCAN", "program": "our DFT code", "energy_above_hull_meV_per_atom": 32, "magnetic_order": "none"}, "notes_on_the_results": {"notes": ["The highest energy at which K 3p holds most of the states is −11.74 eV, and the next band begins 2.65 eV above that."]}, "run_times": {"this_property": ["Our DFT code, r²SCAN single point with density of states, 2 runs (11 atoms, 5×5×5 k-mesh, 11×11×11 k-mesh for the density of states): 6 s each on 16 vCPUs (AMD EPYC).", "Of these, the runs added for the analysis of the shells (methods run: r²SCAN) used 96 vCPU-seconds.", "Of these, the runs added for the analysis of the band edges (methods run: r²SCAN) used 96 vCPU-seconds.", "A calculation may also rest on runs that weren't added for it."]}}